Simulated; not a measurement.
{"formula": "YMnGeO5", "space_group": "P-1", "property": "relaxed structure and formation energy", "method": {"name": "r²SCAN+U (U = 1.7 eV on Mn)", "program": "dft", "known_error": "On oxides and halides with a U in our tests, it missed measured formation enthalpies by 0.03 eV per atom and volumes by 1% on average. Its competing phases and elements may have used any of our builds. Put on one zero, their energies agreed within 0.13 meV per atom in nine of ten, but about one magnetic run in fifty ended in another state."}, "notes": ["A learned potential took the relaxation's first steps, and DFT finished it. No distortion of lower symmetry was looked for, except any that an order of spins or orbitals brings, so the crystal may be unstable against one.", "The hull is built from a list of measured and predicted phases of these elements, in the same method. Most of those were relaxed by a learned potential and then loosely by DFT, which in a few left the potential's cell as it was.", "The energies of the metals with a U, and of O₂, F₂ and Cl₂, each have a shift that is fitted to measured formation enthalpies.", "A label such as Mn1 counts that element's sites, in the structure's order.", "Our list of phases has no other structure of this formula, so none was compared.", "Its gap is called direct or indirect in the zone of the magnetic cell, which is twice as large as the crystal's primitive cell and folds its bands.", "In our tests on oxides, the gap in r²SCAN with a U missed measured ones by 0.5 eV on average, and was about as often too wide as too narrow.", "r²SCAN+U can choose the wrong magnetic order, or give one to a crystal that really has none."], "caution": "Some of these results are doubtful; see the notes after them.", "structure": {"cell": {"a": 5.502, "b": 5.709, "c": 6.867, "alpha": 107.1, "beta": 98.29, "gamma": 108.1}, "sites": [["Y", "2i", 0.3531, 0.6999, 0.2247], ["Mn", "1a", 0, 0, 0], ["Mn", "1b", 0, 0, 0.5], ["Ge", "2i", 0.3068, 0.6609, 0.7383], ["O", "2i", 0.0368, 0.6534, 0.8512], ["O", "2i", 0.0867, 0.9225, 0.2401], ["O", "2i", 0.2892, 0.3457, 0.5925], ["O", "2i", 0.3269, 0.8603, 0.5877], ["O", "2i", 0.4271, 0.2507, 0.0419]], "relaxed_in": "r²SCAN+U (U = 1.7 eV on Mn)", "before_relaxation": {"source": "a calculated one from the Open Quantum Materials Database", "space_group": "P-1", "cell": {"a": 5.498, "b": 5.715, "c": 6.876, "alpha": 107.18, "beta": 98.38, "gamma": 108.21}, "sites": [["Y", "2i", 0.3532, 0.6969, 0.2227], ["Mn", "1a", 0, 0, 0], ["Mn", "1b", 0, 0, 0.5], ["Ge", "2i", 0.3079, 0.6616, 0.7359], ["O", "2i", 0.0364, 0.6522, 0.8501], ["O", "2i", 0.0847, 0.9171, 0.2387], ["O", "2i", 0.2924, 0.346, 0.5872], ["O", "2i", 0.3265, 0.8631, 0.5862], ["O", "2i", 0.4237, 0.2513, 0.0415]]}}, "values": {"formation_energy_eV_per_atom": -2.643, "energy_above_hull_meV_per_atom": 18, "band_gap_eV": 1.62, "gap_is_direct": false, "least_direct_gap_eV": 1.72, "density_g_per_cm3": 5.2, "volume_Å3_per_atom": 11.83, "magnetic_order": "antiferromagnetic", "kind_of_order_is_decided_in_this_method": true, "net_moment_μB_per_formula_unit": 0.0, "dimensions_of_bonding": 3, "is_polar": false, "nearest_neighbours_Å": {"Ge–O": 1.74, "Mn–O": 1.86, "Y–O": 2.21}, "neighbours": {"Y": "8 O at 2.21 to 2.78 Å", "Mn1": "6 O (2 at 1.86, 2 at 2.03 and 2 at 2.26 Å) [MnO₆ octahedron, uneven bonds, angles 83 to 97°]", "Mn2": "6 O (2 at 1.88, 2 at 1.96 and 2 at 2.26 Å) [MnO₆ octahedron, uneven bonds, angles 82 to 98°]", "Ge": "4 O (1 at 1.74, 1 at 1.75 and 2 at 1.77 Å) [GeO₄ tetrahedron, angles 100 to 120°]", "O1 and O5": "1 Ge at 1.77 Å, 1 Mn at 2.03 to 2.26 Å and 2 Y (1 at 2.30 to 2.37 and 1 at 2.69 to 2.78 Å)", "O2": "2 Mn at 1.86 and 1.88 Å (133° apart) and 1 Y at 2.21 Å", "O3": "1 Ge at 1.75 Å, 1 Mn at 1.96 Å (Ge–O–Mn 131°) and 1 Y at 2.31 Å", "O4": "1 Ge at 1.74 Å, 1 Mn at 2.26 Å and 2 Y at 2.40 and 2.43 Å"}, "shortest_distances_of_other_pairs_Å": {"Y–Ge": 3.22, "Mn–Ge": 3.27, "Y–Mn": 3.39, "Mn–Mn": 3.43, "Ge–Ge": 3.86, "Y–Y": 3.98}, "lowest_mixture_of_other_formulas": [{"formula": "Y2Ge2O7", "space_group": "Fd-3m", "share_of_atoms": 0.611, "formation_energy_eV_per_atom": -2.948, "structure_is_from": "the Materials Project"}, {"formula": "Mn7GeO12", "space_group": "I4_1/acd", "share_of_atoms": 0.278, "formation_energy_eV_per_atom": -2.026, "structure_is_from": "the Materials Project"}, {"formula": "YMn2O5", "space_group": "Pbam", "share_of_atoms": 0.111, "formation_energy_eV_per_atom": -2.673, "structure_is_from": "the Materials Project"}], "energy_above_that_mixture_meV_per_atom": 18}, "notes_on_the_results": {"notes": ["Through its 8 O, Y shares edges with 3 Y, 4 Mn and 2 Ge, and corners with 1 Mn and 3 Ge. Through its 6 O, Mn1 shares edges with 4 Y, and corners with 2 Y, 2 Mn (Mn–O–Mn 133°) and 4 Ge. Through its 6 O, Mn2 shares edges with 4 Y, and corners with 2 Mn (Mn–O–Mn 133°) and 4 Ge. Through its 4 O, Ge shares edges with 2 Y, and corners with 3 Y and 4 Mn.", "The formation energy is relative to hcp Y (ferromagnetic in r²SCAN, unlike the real metal; the moments lower that metal by about 40 meV per Y atom), Mn's fitted energy, diamond Ge and O₂'s fitted energy.", "The relaxed crystal is itself among the listed phases, one built by analogy with a form of PrMnGeO₅.", "Occupations of the d shells' natural orbitals, out of 1 for each spin, with U = 1.7 eV on Mn: Mn1, majority 1.00 × 2, 0.99, 0.98, 0.46 and minority 0.24, 0.12, 0.10, 0.08, 0.04; Mn2, majority 1.00, 0.99 × 2, 0.98, 0.45 and minority 0.25, 0.13, 0.10, 0.07, 0.05.", "The electrons with a U may settle in several states, and this is the lowest that a search found in this cell."]}, "run_times": {"relaxation_and_ground_state": ["The learned potential PET-OMat, first guess at the structure, which DFT may not use (16 atoms): 16 s on 4 vCPUs (Intel Xeon).", "r²SCAN+U single point, 6 runs (16 atoms, 48 k-points, spin-polarised): from 21 s (light settings) to 25 s on 4 vCPUs (AMD EPYC), summing to 2.2 min.", "r²SCAN+U single point, 16 runs (spin-polarised): from 9 s (16 atoms, 60 k-points, light settings) to 38 s (32 atoms, 120 k-points) on 16 vCPUs (AMD EPYC), summing to 4.7 min.", "r²SCAN+U search for the lowest filling of the orbitals, 2 runs (spin-polarised, light settings): 13 s (32 atoms, 8 k-points) and 23 s (16 atoms, 18 k-points) on 4 vCPUs (AMD EPYC).", "r²SCAN+U relaxation (16 atoms, 48 k-points, spin-polarised, 7 steps): 20 s on 16 vCPUs (AMD EPYC).", "r²SCAN+U single point with band energies, 2 runs (32 atoms, 120 k-points, spin-polarised): 41 s (bands at 31 k-points) and 93 s (bands at 77 k-points) on 16 vCPUs (AMD EPYC).", "Together these used 2.1 vCPU-hours."]}}